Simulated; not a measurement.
{"formula": "BaZnFe6O11", "space_group": "R-3m", "property": "refractive index and optical absorption", "method": {"name": "r²SCAN+U by independent particles, moved to HSE06's gap, without excitons, local fields, phonons or spin–orbit coupling", "program": "dft", "known_error": "We have no test on magnets, and in our tests on 54 other crystals with direct gaps over 1.2 eV, it missed the refractive index measured below the gap by 3% on average."}, "notes": ["In a magnet one shift for all transitions is crude, and those within an ion's own shell, which colour many such crystals, are missing.", "The onsets share the error of HSE06's gap. In our tests on 44 magnetic insulators of 3d metals, HSE06 missed the measured gap, mostly an edge of absorption, by 0.7 eV on average, and was usually too wide.", "The remaining notes are on the crystal's structure and ground state.", "In our tests on oxides, the gap in r²SCAN with a U missed measured ones by 0.5 eV on average, and was about as often too wide as too narrow.", "r²SCAN+U can choose the wrong magnetic order, or give one to a crystal that really has none."], "values": {"refractive_index_at_long_wavelengths": 2.19, "electronic_permittivity": 4.8, "refractive_index_at_589_nm": 2.3, "refractive_index_at_589_nm_by_polarisation": {"across c": 2.31, "along c": 2.27}, "birefringence_at_long_wavelengths": 0.034, "birefringence_at_589_nm": 0.04, "abbe_number": 14, "onset_of_direct_absorption_at_1_per_μm_eV": 3.18, "onset_above_band_gap_eV": 0.54, "onset_of_direct_absorption_at_10_per_μm_eV": 3.76, "direct_absorption_at_589_nm_per_μm": 0, "efficiency_of_an_ideal_solar_cell_0.5_μm_thick_by_direct_absorption_percent": 2.4}, "structure": {"cell": {"a": 5.887, "c": 43.657}, "sites": [["Ba", "6c", 0, 0, 0.2008], ["Zn", "6c", 0, 0, 0.3477], ["Fe", "3a", 0, 0, 0], ["Fe", "3b", 0, 0, 0.5], ["Fe", "6c", 0, 0, 0.124], ["Fe", "6c", 0, 0, 0.4339], ["Fe", "18h", 0.1639, 0.8361, 0.7232], ["O", "6c", 0, 0, 0.0814], ["O", "6c", 0, 0, 0.302], ["O", "18h", 0.153, 0.847, 0.0293], ["O", "18h", 0.158, 0.842, 0.5287], ["O", "18h", 0.1631, 0.8369, 0.2513]], "relaxed_in": "r²SCAN+U (U = 2.5 eV on Fe)", "starting_structure": "a calculated one from the Materials Project"}, "ground_state": {"method": "r²SCAN+U", "program": "dft", "energy_above_hull_meV_per_atom": 10, "magnetic_order": "ferrimagnetic"}, "notes_on_the_results": {"notes": ["Every transition is moved up by 0.92 eV, which makes the least direct gap 3.08 eV, as in HSE06. The band gap in HSE06 is 2.64 eV, and without a phonon or the flip of a spin nothing is absorbed between the two.", "The transition across r²SCAN+U's least direct gap, at Γ, is weak: its Kane energy 2|p|²/m is 0.04 eV, as a mean over polarisations (0.05 across c and 0.00 along c). That is summed over the 4 transitions within about 0.03 eV of the lowest. The first transition at that point whose mean Kane energy is 1 eV or more lies 0.80 eV higher.", "The polarisations' onsets lie close together: their spread, from where one reaches 1 per μm to where all do, is 0.04 eV.", "Up to 10 eV, the mean ε₂, smoothed by 0.1 eV, has a peak of 6.0 at 4.9 eV.", "Sunlight (AM1.5G) offers 4.6 mA/cm² above the band gap of 2.64 eV, of which a film 500 nm thick on a mirror, with no reflection at its front, absorbs 1.1 by direct transitions. With only the radiative loss of a perfect absorber with that gap, a film's efficiency would be 2.4%.", "The remaining notes are on the crystal's structure and ground state.", "The crystal's relaxation began in space group Cm with 38 atoms in the primitive cell, and ended within 0.03 Å of the higher symmetry of space group R-3m."]}, "run_times": {"this_property": ["HSE06 single point with band energies (38 atoms, 24 k-points, bands at 5 k-points, spin-polarised): 8.4 min on 32 vCPUs (Intel Xeon).", "r²SCAN+U single point with independent-particle optics (38 atoms, 96 k-points, 48-point k-mesh for the optics, 364 bands, k·p interpolation between the k-points, spin-polarised): 4.6 min on 16 vCPUs (Intel Xeon).", "r²SCAN+U single point with independent-particle optics (38 atoms, 96 k-points, 1 k-point for the optics, 122 empty bands, spin-polarised): 11 min on 16 vCPUs (Intel Xeon).", "Together these used 8.5 vCPU-hours."]}}